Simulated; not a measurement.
{"material": "Fm-3m Co₂MnSi(111) on Pnma Ni₂Ge(100)", "family": "joints between two conductors", "design": {"substrate": "Ni2Ge", "film": "Co2MnSi", "fit": 1}, "method": "One abrupt interface between two stoichiometric slabs in vacuum, at 0 K, with the film strained to the substrate. Indices are on the axes of each space group's standard setting. Each crystal was relaxed beforehand in r²SCAN+rVV10 in VASP. The learned potential PET-MAD ranked its faces and endings, and with D3 chose the arrangement, and but for magnetic metals and some other magnets set the film's thinning and inner displacements and each slab's far face, which DFT holds as they are. r²SCAN+rVV10 in our DFT code (PAW, 480 eV, dipole correction) relaxed up to 6 Å on each side of the interface, and the same atoms of each slab alone, for up to three pairs of endings. The values are those of the pair with the highest work of separation less the cost of its two cuts, which is the potential's less what the bare slabs gain in DFT.", "check_against_measurements": {"summary": "The works were compared with published values for 30 pairs. The 6 pairs of solid elements, whose values rest on estimated surface energies, were 0.27 J/m² off (root mean square), but the 24 of a metal on a carbide, nitride or boride, mostly measured as liquid drops and then raised by 28% (the median by which the solid metals' calculated surface energies exceed their liquids' measured surface tensions), were 1.3 J/m² too high on average, and their differences hardly beat predicting none (1.15 against 1.26 J/m²). The work functions of 41 faces, nearly all of elements, were 0.31 eV off, and 0.11 eV too low on average. Works between other compounds, and the distance, are unchecked. About a fifth of the library was added after this comparison: most of its magnets, ordered alloys and semimetals, every crystal of over 24 atoms, and those with Pr, Nd or a noble gas.", "properties": {"work of separation": {"bar": "missed, with an error in a change of 1.18 J/m², against a bar of 0.45 and 1.44 for predicting no change", "least_change_taken_as_resolved": "1.45 J/m²"}, "contact potential": {"bar": "missed, with an error in a change of 0.41 eV, against a bar of 0.30 and 0.82 for predicting no change", "least_change_taken_as_resolved": "0.45 eV"}}}, "warnings": ["Nothing tests how far the two crystals would react in time, or whether this interface could be grown. Other faces, endings or oxygen contents can give very different values."], "caution": "Some of these results are doubtful; see the notes after them.", "substrate": {"formula": "Ni2Ge", "space_group": "Pnma", "lattice_lengths_A": [5.055, 3.787, 7.165], "face": "(100)", "cells_in_the_ending": 1, "outer_planes_before_relaxing": "Ni, NiGe at 0.7 Å, NiGe at 1.3 Å, Ni at 2.1 Å", "on_the_relaxed_bare_face": "each element's outermost atom lies at a depth of 0.0 Å for Ni and 0.4 Å for Ge", "bare_work_function_eV": 4.84}, "film": {"formula": "Co2MnSi", "space_group": "Fm-3m", "lattice_lengths_A": [5.573, 5.573, 5.573], "face": "(111)", "cells_in_the_ending": 1, "outer_planes_before_relaxing": "Mn, Co at 0.8 Å, Si at 1.6 Å, Co at 2.4 Å", "on_the_relaxed_bare_face": "each element's outermost atom lies at a depth of 0.0 Å for Mn, 1.0 Å for Co and 1.7 Å for Si", "note": "The lattice lengths are the unstrained crystal's, and the bare levels the strained film's.", "bare_work_function_eV": 4.13}, "fit": "2 cells of Co₂MnSi(111) on 1 of Ni₂Ge(100), with [10-1] along [010], in 27.1 Å² and 62 atoms; the film is strained by +5.0% and −3.9% in the plane and −0.6% along its normal", "values": {"work_of_separation_J_per_m2": 4.47, "shortest_distance_across_A": 2.33, "contact_potential_eV": -0.7}, "standard_errors": {}, "definitions": {"work_of_separation_J_per_m2": "The energy to part the interface into two relaxed slabs, with the film still strained.", "shortest_distance_across_A": "The shortest distance between an atom of the substrate and one of the film.", "contact_potential_eV": "The film's work function less the substrate's, on the bare faces that join."}, "search": ["the learned potential PET-MAD, with D3's dispersion, relaxed 48 placings of 3 pairs of endings, and has a work of separation of 4.82 J/m² for this one", "Ni₂Ge ends, before relaxing and in one cell of its face, in Ni, NiGe at 0.7 Å, NiGe at 1.3 Å, Ni at 2.1 Å", "Co₂MnSi ends, before relaxing and in one cell of its face, in Mn, Co at 0.8 Å, Si at 1.6 Å, Co at 2.4 Å", "the potential has no spin, and was given Ni in place of Co", "in the search, ferromagnetic Co₂MnSi kept its bulk's structure throughout"], "other_endings": ["in the same DFT with Co₂MnSi ending in Co, Mn at 0.8 Å, Co at 1.6 Å, Si at 2.4 Å, which ranks 0.65 J/m² behind: contact potential −0.85 eV and work of separation 3.90 J/m², with a bare work function of 3.98 eV for Co₂MnSi and Co–Ni nearest across (its joined cell's furthest atom, of Ge, moved 0.51 Å)"], "bonding": "shortest distance across 2.33 Å (Si–Ni, the film's atom first); contacts within 1.17 times their covalent radii and 0.7 Å of both atoms' shortest: Si–Ni 7.4 per nm² at 2.33–2.50 Å, Mn–Ni 25.8 per nm² at 2.37–2.49 Å, Co–Ge 7.4 per nm² at 2.48–2.54 Å, Co–Ni 18.4 per nm² at 2.64–2.90 Å, Mn–Ge 18.4 per nm² at 2.74–2.84 Å", "structure": {"cell_A": [[3.787, 0.0, 0.0], [0.0, 7.165, 0.0], [0.0, 0.0, 38.4]], "symbols": "Ni Ni Ge Ge Ni Ni Ni Ni Ge Ge Ni Ni Ni Ni Ge Ge Ni Ni Ni Ni Ge Ge Ni Ni Ni Ni Ge Ge Ni Ni Co Si Co Mn Co Si Co Mn Co Si Co Mn Co Si Co Mn Co Si Co Mn Co Si Co Mn Co Si Co Mn Co Si Co Mn", "substrate_atoms": 30, "positions_from_the_learned_potential_A": [[0.95, 4.96, 6.85], [0.95, 0.34, 7.53], [0.95, 2.66, 7.32], [2.84, 6.24, 7.31], [2.84, 3.95, 8.06], [2.84, 1.53, 8.64], [0.95, 5.56, 9.19], [0.95, 3.07, 9.73], [0.95, 0.72, 9.9], [2.84, 4.36, 10.34], [2.84, 6.69, 10.56], [2.84, 2.03, 11.19], [0.95, 5.1, 11.66], [0.95, 0.43, 12.27], [0.95, 2.77, 12.46], [2.84, 6.35, 12.86], [2.84, 4.01, 13.06], [2.84, 1.51, 13.71], [0.95, 5.59, 14.13], [0.95, 3.07, 14.8], [0.95, 0.74, 14.93], [2.84, 4.3, 15.39], [2.84, 6.67, 15.62], [2.84, 2.05, 16.29], [0.94, 5.07, 16.56], [0.96, 0.44, 17.22], [0.97, 2.78, 17.84], [2.86, 6.16, 17.96], [0.98, 4.89, 18.91], [2.87, 1.34, 18.74], [2.87, 3.56, 31.55], [0.98, 4.75, 30.75], [2.87, 5.95, 29.95], [2.87, 3.56, 29.15], [0.98, 4.75, 28.35], [2.87, 5.95, 27.55], [2.87, 3.56, 26.75], [0.98, 4.75, 25.95], [2.87, 5.95, 25.15], [2.87, 3.56, 24.35], [0.98, 4.75, 23.55], [2.87, 5.95, 22.75], [2.87, 3.56, 21.95], [0.98, 4.75, 21.15], [2.87, 5.95, 20.35], [2.87, 3.56, 19.55], [0.98, 7.14, 31.55], [2.87, 1.17, 30.75], [0.98, 2.36, 29.95], [0.98, 7.14, 29.15], [2.87, 1.17, 28.35], [0.98, 2.36, 27.55], [0.98, 7.14, 26.75], [2.87, 1.17, 25.95], [0.98, 2.36, 25.15], [0.98, 7.14, 24.35], [2.87, 1.17, 23.55], [0.98, 2.36, 22.75], [0.98, 7.14, 21.95], [2.87, 1.17, 21.15], [0.98, 2.36, 20.35], [0.98, 7.14, 19.55]], "relaxed_positions_A": [[0.95, 4.96, 6.85], [0.95, 0.34, 7.53], [0.95, 2.66, 7.32], [2.84, 6.24, 7.31], [2.84, 3.95, 8.06], [2.84, 1.53, 8.64], [0.95, 5.56, 9.19], [0.95, 3.07, 9.73], [0.95, 0.72, 9.9], [2.84, 4.36, 10.34], [2.84, 6.69, 10.56], [2.84, 2.03, 11.19], [0.95, 5.1, 11.66], [0.95, 0.43, 12.27], [0.95, 2.77, 12.46], [2.84, 6.35, 12.86], [2.84, 4.01, 13.06], [2.84, 1.48, 13.74], [0.95, 5.65, 14.17], [0.95, 3.09, 14.76], [0.95, 0.78, 15.03], [2.84, 4.3, 15.4], [2.84, 6.66, 15.67], [2.84, 2.08, 16.32], [0.95, 4.96, 16.6], [0.94, 0.35, 17.29], [0.94, 2.79, 17.89], [2.84, 6.2, 18.03], [0.94, 5.11, 19.0], [2.84, 1.46, 18.79], [2.84, 3.63, 31.7], [0.94, 4.82, 30.9], [2.84, 6.02, 30.1], [2.84, 3.63, 29.3], [0.94, 4.82, 28.5], [2.84, 6.02, 27.7], [2.84, 3.63, 26.9], [0.94, 4.82, 26.1], [2.84, 6.02, 25.3], [2.84, 3.65, 24.49], [0.94, 4.86, 23.7], [2.84, 6.1, 22.9], [2.84, 3.76, 22.05], [0.94, 4.96, 21.33], [2.84, 6.17, 20.5], [2.84, 3.82, 19.59], [0.94, 7.21, 31.7], [2.84, 1.24, 30.9], [0.94, 2.44, 30.1], [0.94, 7.21, 29.3], [2.84, 1.24, 28.5], [0.94, 2.44, 27.7], [0.94, 7.21, 26.9], [2.84, 1.24, 26.1], [0.94, 2.44, 25.3], [0.94, 7.25, 24.51], [2.84, 1.28, 23.7], [0.94, 2.52, 22.88], [0.94, 7.34, 22.09], [2.84, 1.39, 21.29], [0.94, 2.58, 20.43], [0.94, 7.43, 19.72]], "largest_force_eV_per_A": 0.032}, "notes_on_the_results": {"warnings": ["The joined cell has rearranged, moving an atom of Ni in Ni₂Ge by 2.4 Å, and another search could end elsewhere."]}, "run_times": ["structure search with the learned potential PET-MAD and D3 (62 atoms): 134 s on 16 vCPUs (AMD EPYC).", "r²SCAN+rVV10 relaxation of a slab in our DFT code, 5 runs (30 to 62 atoms): 62 to 1,369 s each on 16 vCPUs (AMD EPYC, Intel Xeon).", "r²SCAN+rVV10 single point of a slab in our DFT code, 5 runs (30 to 62 atoms): 50 to 654 s each on 16 vCPUs (AMD EPYC, Intel Xeon)."]}